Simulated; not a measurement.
{"material": "amorphous Ti₃₃Pb₂₈Nb₂₀Si₁₉ oxide", "family": "optical oxide films and glasses", "design": {"base": "Ti", "second": "Pb", "second_percent": 28, "third": "Si", "third_percent": 19, "fourth": "Nb", "fourth_percent": 20}, "nominal_atomic_percent": {"Nb": 7.09, "O": 64.54, "Pb": 9.93, "Si": 6.74, "Ti": 11.7}, "method": "One cell of this glass, which learned potentials quenched from the melt and DFT then relaxed. One cell's values scatter about the glass's. Springs kept the hot anions from pairing. So fast a quench leaves more disorder than a real glass has, and the composition may really crystallise or unmix. VASP then calculated the cells in r²SCAN+rVV10 at one k-point, without spin. A cell counts as relaxed if no force is over 0.15 eV/Å. A learned potential proposes how the ions follow a strain or a field, and directions in which it slides are pinned. That can leave one cell's modulus a fifth too high. The moduli are Voigt's averages, an upper bound. Neighbours are counted within 1.32 times the cation's usual distance to its three nearest anions, and their means are over the cations. The mean bond length averages each kind of bond's median. The formation energy is from the elements' crystals and molecules, whose runs had their own cutoff and k-meshes, with no correction. The electrons' responses are plain r²SCAN's. The spectrum is of independent electrons on a finer mesh, with the empty bands raised by HSE06's shift. Tauc's line is fitted where α is 30,000 to 200,000 per cm, and no gap is given where it ends well below the cells' lowest transitions. The index is at 633 nm, from ε∞ in a finite field, with that spectrum's dispersion.", "check_against_measurements": {"summary": "Against measurements on dense films and bulk glasses of oxides and oxynitrides, this method's mean error, and its root-mean-square error in a change, were: density 1% low and 5% (45 cases); Young's modulus 18% low and 21% (29 cases); index 1% high and 3% (34 cases); dielectric constant κ 3% low and 37% (76 cases); Tauc gap 13% low and 23% (31 cases, and 1 with no value). Over amorphous materials of all sorts, they were 1% high and 2% for 50 bond lengths, and 1% high and 13% for 53 coordination numbers. No formation energy or thermal conductivity was compared.", "properties": {"density": {"bar": "met", "least_change_taken_as_resolved": "12%"}, "Young's modulus": {"bar": "missed, with an error in a change of 21% (23% among films), against a bar of 11% and 64% for predicting no change", "least_change_taken_as_resolved": "26%"}, "refractive index": {"bar": "missed, with an error in a change of 4.1% among films, against a bar of 3.5% and 19% for predicting no change", "least_change_taken_as_resolved": "7%"}, "dielectric constant κ": {"bar": "missed, with an error in a change of 37% (45% among films), against a bar of 15% and 90% for predicting no change", "least_change_taken_as_resolved": "57%"}, "Tauc gap": {"bar": "missed, with an error in a change of 23%, against a bar of 9% and 39% for predicting no change", "least_change_taken_as_resolved": "26%"}, "mean bond length": {"bar": "missed, with an error in a change of 2.7% among films, against a bar of 2% and 22% for predicting no change", "least_change_taken_as_resolved": "4%"}, "mean coordination number": {"bar": "missed, with an error in a change of 13% (15% among films), against a bar of 10% and 69% for predicting no change", "least_change_taken_as_resolved": "17%"}}}, "atoms_in_the_cell": {"Nb": 8, "O": 66, "Pb": 10, "Si": 7, "Ti": 11}, "density_g_per_cm3": 5.065, "youngs_modulus_gpa": 51.991, "mean_coordination": 5.111, "mean_bond_length_angstrom": 2.033, "formation_energy_ev_per_atom": -2.714, "static_dielectric_constant": 21.852, "refractive_index": 2.117, "tauc_gap_ev": 3.98, "bulk_modulus_gpa": 48.31, "shear_modulus_gpa": 19.684, "electronic_dielectric_constant": 4.251, "hse06_gap_between_levels_at_gamma_ev": 3.711, "failures": [], "structure_from_the_learned_potential": {"cubic_cell_side_angstrom": 11.483, "positions_angstrom": {"Nb": [[4.449, 7.107, 1.738], [6.521, 7.952, 7.453], [3.28, 0.692, 1.346], [1.314, 9.038, 1.147], [7.431, 2.595, 8.441], [8.844, 10.646, 8.3], [2.202, 3.717, 1.446], [7.77, 7.036, 4.649]], "O": [[1.574, 6.695, 4.259], [4.751, 7.179, 6.82], [5.854, 2.243, 9.361], [6.694, 4.375, 0.254], [9.587, 0.135, 3.468], [3.407, 3.67, 3.087], [0.217, 4.425, 4.847], [0.472, 2.392, 9.143], [7.47, 0.421, 8.645], [9.178, 5.356, 4.658], [3.028, 8.955, 11.351], [6.575, 6.955, 8.933], [2.445, 9.639, 8.792], [6.877, 10.635, 2.549], [1.915, 10.884, 1.592], [9.074, 4.706, 1.799], [9.289, 8.451, 4.396], [7.597, 6.616, 11.255], [8.848, 11.284, 0.744], [8.095, 6.879, 6.617], [2.259, 2.75, 5.336], [7.064, 1.444, 4.075], [1.261, 4.57, 7.091], [11.378, 9.245, 2.473], [0.761, 4.663, 2.271], [0.706, 7.307, 0.732], [10.813, 6.594, 2.846], [3.592, 4.972, 5.393], [0.836, 0.063, 7.6], [11.333, 2.307, 6.28], [8.091, 7.03, 2.726], [4.848, 6.858, 11.409], [5.144, 8.88, 1.911], [2.915, 5.795, 1.537], [3.808, 0.756, 3.048], [3.83, 2.554, 0.625], [2.169, 7.329, 7.134], [10.235, 2.84, 0.238], [10.546, 0.048, 9.385], [8.909, 9.688, 10.029], [10.302, 2.94, 2.972], [6.853, 9.677, 0.064], [9.182, 8.711, 1.015], [9.655, 0.176, 6.989], [5.17, 9.246, 8.091], [7.014, 2.52, 6.59], [5.585, 0.359, 6.017], [1.535, 2.011, 1.692], [8.103, 2.173, 1.704], [4.625, 4.878, 9.762], [4.948, 2.739, 4.993], [2.51, 8.157, 2.282], [0.864, 9.968, 10.695], [2.983, 0.15, 10.622], [4.955, 11.318, 0.85], [6.438, 8.212, 5.204], [11.132, 6.853, 6.288], [4.272, 7.224, 3.801], [1.846, 4.164, 11.114], [10.676, 9.268, 7.913], [9.331, 2.457, 8.571], [7.401, 4.414, 8.978], [6.467, 5.606, 4.728], [7.76, 9.423, 7.393], [5.794, 5.859, 2.133], [3.249, 9.708, 6.024]], "Pb": [[11.13, 4.148, 10.107], [5.146, 0.055, 8.289], [3.575, 2.812, 9.717], [11.13, 9.071, 5.677], [2.949, 6.372, 10.304], [5.723, 3.169, 2.0], [10.945, 0.574, 0.123], [0.022, 1.138, 3.888], [9.601, 5.293, 6.924], [4.789, 10.28, 4.393]], "Si": [[9.398, 3.12, 1.586], [0.925, 3.455, 5.97], [3.565, 3.504, 4.692], [5.947, 10.139, 1.302], [2.533, 10.122, 10.368], [6.183, 1.736, 5.393], [8.475, 9.831, 0.075]], "Ti": [[0.388, 10.287, 8.739], [4.849, 6.335, 5.147], [8.09, 0.548, 2.702], [7.53, 5.807, 1.267], [10.971, 1.436, 7.981], [1.313, 6.2, 6.034], [1.336, 6.519, 2.466], [6.327, 5.437, 10.185], [9.83, 8.182, 2.622], [10.457, 4.845, 3.5], [3.449, 8.675, 7.352]]}}, "structure_relaxed_by_dft": {"cubic_cell_side_angstrom": 11.463, "positions_angstrom": {"Nb": [[4.436, 7.084, 1.714], [6.502, 7.934, 7.416], [3.255, 0.705, 1.356], [1.306, 9.038, 1.161], [7.439, 2.597, 8.449], [8.829, 10.62, 8.272], [2.197, 3.729, 1.437], [7.757, 6.95, 4.629]], "O": [[1.57, 6.712, 4.26], [4.715, 7.16, 6.834], [5.867, 2.257, 9.373], [6.692, 4.375, 0.237], [9.593, 0.12, 3.454], [3.393, 3.681, 3.085], [0.225, 4.427, 4.838], [0.515, 2.365, 9.11], [7.478, 0.432, 8.654], [9.156, 5.333, 4.663], [3.046, 8.94, 11.352], [6.54, 6.944, 8.907], [2.467, 9.653, 8.782], [6.866, 10.613, 2.546], [1.87, 10.887, 1.615], [9.08, 4.699, 1.797], [9.242, 8.425, 4.391], [7.608, 6.622, 11.223], [8.821, 11.282, 0.754], [8.082, 6.868, 6.613], [2.257, 2.74, 5.331], [7.064, 1.443, 4.078], [1.253, 4.571, 7.089], [11.365, 9.209, 2.52], [0.748, 4.66, 2.264], [0.681, 7.308, 0.753], [10.788, 6.582, 2.858], [3.578, 4.975, 5.4], [0.839, 0.038, 7.553], [11.31, 2.301, 6.26], [8.079, 7.004, 2.718], [4.864, 6.807, 11.366], [5.141, 8.852, 1.896], [2.903, 5.782, 1.523], [3.797, 0.745, 3.062], [3.822, 2.568, 0.644], [2.135, 7.333, 7.152], [10.218, 2.822, 0.228], [10.551, 0.043, 9.357], [8.915, 9.691, 10.013], [10.295, 2.924, 2.969], [6.832, 9.678, 0.05], [9.164, 8.711, 1.015], [9.645, 0.18, 6.969], [5.162, 9.252, 8.034], [7.011, 2.524, 6.597], [5.567, 0.367, 6.017], [1.514, 2.018, 1.69], [8.09, 2.17, 1.71], [4.606, 4.856, 9.717], [4.947, 2.744, 4.988], [2.512, 8.145, 2.276], [0.872, 9.927, 10.689], [2.953, 0.162, 10.644], [4.929, 11.307, 0.858], [6.392, 8.117, 5.203], [11.107, 6.86, 6.259], [4.263, 7.174, 3.762], [1.85, 4.174, 11.08], [10.646, 9.251, 7.895], [9.35, 2.455, 8.588], [7.411, 4.423, 8.968], [6.44, 5.541, 4.7], [7.734, 9.418, 7.357], [5.792, 5.842, 2.118], [3.204, 9.669, 5.98]], "Pb": [[11.092, 4.116, 10.039], [5.157, 0.069, 8.302], [3.564, 2.79, 9.704], [11.091, 9.093, 5.631], [2.932, 6.35, 10.246], [5.729, 3.186, 2.03], [10.933, 0.564, 0.134], [0.073, 1.119, 3.873], [9.59, 5.29, 6.955], [4.786, 10.273, 4.388]], "Si": [[9.393, 3.111, 1.583], [0.923, 3.453, 5.964], [3.559, 3.509, 4.69], [5.927, 10.125, 1.297], [2.541, 10.102, 10.364], [6.18, 1.743, 5.397], [8.454, 9.829, 0.073]], "Ti": [[0.394, 10.257, 8.713], [4.847, 6.333, 5.141], [8.089, 0.542, 2.709], [7.528, 5.799, 1.244], [10.964, 1.426, 7.954], [1.301, 6.204, 6.026], [1.326, 6.526, 2.464], [6.304, 5.44, 10.158], [9.803, 8.178, 2.625], [10.446, 4.833, 3.483], [3.433, 8.661, 7.325]]}}, "run_times": ["melt and quench on the learned potential PET-MAD-S 1.6 (with VASP's single points, to correct its pressure), 6 runs (98 to 102 atoms): 4,788 to 9,299 s each on 4 vCPUs (AMD EPYC).", "r²SCAN+rVV10 relaxation in VASP, 6 runs (98 to 102 atoms): 460 to 4,629 s each on 16 vCPUs (AMD EPYC, Intel Xeon).", "r²SCAN response to a field in VASP, 4 runs (98 to 102 atoms): 2,297 to 3,839 s each on 16 vCPUs (AMD EPYC).", "r²SCAN response to a field in VASP (again, by damped steps, as the Born charges had missed their sum rule), 4 runs (98 to 102 atoms): 2,121 to 5,799 s each on 16 vCPUs (AMD EPYC, Intel Xeon).", "r²SCAN+rVV10 force constants in VASP, 4 runs (98 to 102 atoms): 626 to 1,550 s each on 16 vCPUs (AMD EPYC, Intel Xeon).", "r²SCAN+rVV10 elastic constants in VASP, 6 runs (98 to 102 atoms): 904 to 3,006 s each on 16 vCPUs (AMD EPYC, Intel Xeon).", "HSE06 levels in VASP, 4 runs (98 to 102 atoms): 285 to 459 s each on 16 vCPUs (AMD EPYC, Intel Xeon).", "r²SCAN optical spectrum in VASP, 4 runs (98 to 102 atoms): 677 to 1,287 s each on 16 vCPUs (AMD EPYC, Intel Xeon)."]}